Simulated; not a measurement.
{"formula": "YSc(AsO4)2", "space_group": "I-4m2", "property": "large polarons", "method": {"name": "r²SCAN, by Fröhlich's model and Feynman's solution of it, from the band masses, the Born charges and the vibrations at Γ", "program": "dft", "known_error": "In our tests on six simple semiconductors and halides, the electrons' coupling lay within 20% of the value that follows from measurements in five (listed by Devreese, arXiv:cond-mat/0004497) and was half of it in CuCl (whose measured phonon we took from memory), and holes, edges of d or f bands and compounds of Pb, Bi or Po weren't tested."}, "notes": ["Spin–orbit coupling is left out. Where an edge is made of the levels of As, other than s levels, it can change that carrier's mass severalfold, and the other values change with the mass.", "Masses are in electron masses, at the polar phonons' energy from each band edge, and α is the Fröhlich coupling. The model leaves out short-range forces, which can trap a carrier whatever its α.", "Here k is in the reciprocal vectors of the cell that is given.", "The remaining notes are on the crystal's structure and ground state.", "The gap in r²SCAN is typically 20 to 30% too narrow, by our tests."], "caution": "Some of these results are doubtful; see the notes after them.", "values": {"electron_frohlich_coupling": 2.17, "electron_polaron_binding_meV": 150, "electron_polaron_mass_m_e": 0.89, "hole_frohlich_coupling": 5.52, "hole_polaron_binding_meV": null, "hole_polaron_mass_m_e": null, "mean_longitudinal_polar_phonon_meV": 67}, "structure": {"cell": {"a": 6.917, "c": 6.192}, "sites": [["Y", "2a", 0, 0, 0], ["Sc", "2c", 0, 0.5, 0.25], ["As", "2b", 0, 0, 0.5], ["As", "2d", 0, 0.5, 0.75], ["O", "8i", 0.1878, 0, 0.6749], ["O", "8i", 0.3205, 0, 0.0669]], "relaxed_in": "r²SCAN", "starting_structure": "a calculated one from the Alexandria database"}, "ground_state": {"method": "r²SCAN", "program": "dft", "energy_above_hull_meV_per_atom": 19, "magnetic_order": "none"}, "notes_on_the_results": {"notes": ["ε∞ is 3.59 and ε₀ is 12.0, and 1/ε∞ − 1/ε₀, as a mean over directions, is 0.195. The longitudinal polar modes that screen most lie between 47 and 116 meV.", "Electrons, at Γ: the conductivity mass is 0.58, and α uses ⟨√m⟩² = 0.58. Summed over the polar modes, α is 2.17, and with a mean phonon of 67 meV the length √(ħ/2mω) is 9.9 Å. The polaron is bound by 150 meV, and its mass is 0.89. Another valley at a point near k = (0, 0, 0.68), 0.13 eV further from the gap, is left out.", "Holes, at Γ: the conductivity mass is 3.2, and α uses ⟨√m⟩² = 3.9. Summed over the polar modes, α is 5.52, and with a mean phonon of 67 meV the length √(ħ/2mω) is 3.8 Å. The polaron is bound by 409 meV, and its mass is 78. With the band's anisotropy, the coupling is taken to add to the polaron's mass as α = 7.67 would in a round band. By direction and band, the masses run from about 1.9 to 16 or more, so one mass stands for them only roughly. The polaron's binding and mass count as no value, since so strongly coupled a carrier may well trap itself and hop, which a large polaron's model doesn't describe. Another valley at the zone-boundary point k = (0.5, 0, 0.5), 0.07 eV further from the gap, is left out."]}, "run_times": {"this_property": ["r²SCAN DFPT Γ-point phonons, permittivity and Born charges with their ground state (12 atoms, 4×4×4 k-mesh, further k-points of its own for the field's response): 18 s on 16 vCPUs (AMD EPYC).", "r²SCAN single point with band energies, 7 runs (12 atoms, 4×4×4 k-mesh): from 9 s (bands at 5 k-points) to 24 s (bands at 49 k-points) on 4 vCPUs, summing to 95 s.", "Together these used 11 vCPU-minutes."]}}